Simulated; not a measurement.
{"formula": "CaSO4·2H2O", "space_group": "C2/c", "property": "electric field gradients and quadrupole couplings", "method": {"name": "r²SCAN+rVV10", "program": "dft", "known_error": "In our tests on 74 crystals, 83 quadrupole couplings of various elements lay typically 10% from the measured ones, and within 25% four times in five, though small ones can be far off."}, "notes": ["The gradients are for atoms at rest. Vzz is the tensor's principal value of largest size. A coupling is the size of eQVzz/h, for the isotope's tabulated quadrupole moment Q (Stone, IAEA, INDC(NDS)-0833, 2021). A site's number counts its element's sites in the structure's order.", "Our tests had no ²H. Where water or a CH₃, NH₃ or NH₄ group turns, a measured coupling is an average, and can be far smaller.", "The remaining notes are on the crystal's structure and ground state.", "The gap in r²SCAN+rVV10 is typically 20 to 30% too narrow, by our tests."], "caution": "Some of these results are doubtful; see the notes after them.", "structure": {"cell": {"a": 5.602, "b": 15.268, "c": 6.236, "beta": 116.23}, "sites": [["Ca", "4e", 0, 0.174, 0.25], ["H", "8f", -0.0216, 0.4248, 0.0391], ["H", "8f", 0.2455, 0.4975, 0.5171], ["S", "4e", 0, 0.8303, 0.25], ["O", "8f", 0.1502, 0.2259, 0.6576], ["O", "8f", 0.1842, 0.1157, 0.9531], ["O", "8f", 0.2112, 0.4352, 0.521]], "relaxed_in": "r²SCAN+rVV10", "starting_structure": "a calculated one from the Materials Project"}, "values": {"sites": {"Ca": {"Vzz_1e21_V_per_m2": 2.23, "asymmetry": 0.23, "isotope": "43Ca", "quadrupole_coupling_size_MHz": 2.2, "highest_NQR_line_MHz": 0.469}, "H1": {"Vzz_1e21_V_per_m2": 3.88, "asymmetry": 0.13, "isotope": "2H", "quadrupole_coupling_size_MHz": 0.268, "highest_NQR_line_MHz": 0.21}, "H2": {"Vzz_1e21_V_per_m2": 3.69, "asymmetry": 0.14, "isotope": "2H", "quadrupole_coupling_size_MHz": 0.255, "highest_NQR_line_MHz": 0.2}, "S": {"Vzz_1e21_V_per_m2": 0.72, "asymmetry": 0.44, "isotope": "33S", "quadrupole_coupling_size_MHz": 1.21, "highest_NQR_line_MHz": 0.623}, "O1": {"Vzz_1e21_V_per_m2": 13.5, "asymmetry": 0.07, "Vzz_axis": "towards a neighbouring S", "isotope": "17O", "quadrupole_coupling_size_MHz": 8.37, "highest_NQR_line_MHz": 2.51}, "O2": {"Vzz_1e21_V_per_m2": 13.4, "asymmetry": 0.1, "Vzz_axis": "towards a neighbouring S", "isotope": "17O", "quadrupole_coupling_size_MHz": 8.31, "highest_NQR_line_MHz": 2.49}, "O3": {"Vzz_1e21_V_per_m2": -14.5, "asymmetry": 0.88, "Vzz_axis": "at 88° to the line to its nearest atom, an H", "isotope": "17O", "quadrupole_coupling_size_MHz": 9.0, "highest_NQR_line_MHz": 2.43}}}, "ground_state": {"method": "r²SCAN+rVV10", "program": "dft", "energy_above_hull_meV_per_atom": 19, "magnetic_order": "none"}, "notes_on_the_results": {"notes": ["By Löwdin's projections, O1's p orbital along the axis of Vzz holds 1.45 electrons, and the two across it 1.79 each on average; O2's p orbital along the axis of Vzz holds 1.45 electrons, and the two across it 1.78 each on average; O3's p orbital along the axis of Vzz holds 1.94 electrons, and the two across it 1.57 each on average. These counts move charge from anions to cations, so they compare only between sites with like neighbours, and to about 0.03 electron. In our tests such counts followed large changes of a gradient, but not always those of about 10%.", "Where the asymmetry is near 1, Vzz's sign and axis say little.", "The remaining notes are on the crystal's structure and ground state.", "Another structure of this formula, a measured one (COD 2300258) in space group C2/c too but with its atoms arranged differently, lies 17 meV per atom below the crystal."]}, "run_times": {"this_property": ["r²SCAN+rVV10 single point with electric field gradients (24 atoms, 192 k-points): 10 s on 16 vCPUs (AMD EPYC).", "r²SCAN+rVV10 single point (24 atoms, 192 k-points): 11 s on 16 vCPUs (AMD EPYC).", "Together these used 5.6 vCPU-minutes."]}}